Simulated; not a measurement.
{"material": "amorphous SiO₂/largely crystalline HfO₂ with an oxide layer of 50% W and 50% Zr", "family": "dipole layers between amorphous silica and largely crystalline hafnia", "design": {"dopant": "W", "codopant": "Zr", "share": 50}, "added_cations_1e14_per_cm2": {"W": 3.63, "Zr": 3.63}, "method": "Learned potentials made this structure. NEP89 quenched the two films, and PET-MAD relaxed them, and then, with every mass set to 25 u, melted the middle of the stack at 5000 K, held it at 3200 K for 4.5 ps, cooled it to 1400 K in 9 ps and then to 100 K, and relaxed it. r²SCAN at 500 eV (PAW, Γ point, dipole correction) then relaxed it for up to 12 steps, towards 0.12 eV/Å. Atoms tagged 0 stayed where the potentials put them, and those tagged 2 moved as one body. The undoped stacks' and crystalline oxides' values were calculated beforehand in the DFT code, with the same PAW files. A threshold shift is the vacuum step of a blank, which is the same stack with a layer of HfO₂, less this stack's.", "check_against_measurements": "This method missed its check: for six elements, differences between mean shifts were 0.32 V off, where 0.25 was allowed and predicting no change gives 0.44. That supports a large change's direction, and not its size. The other quantities are unchecked. No measured shift was compared for W. No measured shift was compared for Zr.", "limits": "There is no silicon channel, gate metal or fixed charge, and the layer was put at the interface by hand. The potentials have no explicit long-range electrostatics. PET-MAD's energies favour large dipoles more than r²SCAN's do, so it probably exaggerates differences between layers. The slab's free faces can set its gap. The melt's height is fixed by an assumed volume for each oxide, which the added thickness mostly repeats.", "note": "This is one small glass. Its step scatters from glass to glass by 0.6 to 1.2 V, depending on the layer, so only the mean of many is a prediction. A state's shares are as the DFT code divides it among the atoms, and another division would give other shares.", "zero_of_the_shifts": "The blank only adds HfO₂ to HfO₂, which should shift nothing, yet its vacuum step lies 0.26 ± 0.05 V from that of the stack with no layer, for an unknown cause. So the zero of these shifts is unsure by about that much, and those from the blank were mostly more negative than the measured ones. This layer's mean shift is negative from the blank and positive from the stack with no layer, so the calculation doesn't show which way it moves a threshold.", "threshold_shift_of_all_cells_V": {"mean": -0.053, "standard_error": 0.065, "cells": 128, "mean_from_the_stack_with_no_layer": 0.211}, "r2SCAN": {"vacuum_step_hafnia_less_silica_eV": -1.549, "slab_gap_eV": 2.691, "highest_filled_state_shares": {"O": 0.95, "Si": 0.0, "Hf": 0.05, "Zr": 0.0, "W": 0.0}, "lowest_empty_state_shares": {"O": 0.37, "Si": 0.0, "Hf": 0.03, "Zr": 0.02, "W": 0.58}, "threshold_shift_V": 0.801, "largest_force_left_eV_per_angstrom": 0.105, "dopants": {"W": {"effective_coordination_number": 4.3, "oxygen_bond_angstrom": 1.824, "share_of_its_oxygens_on_Si": 0.16, "share_of_its_oxygens_on_Hf": 0.47}, "Zr": {"effective_coordination_number": 4.83, "oxygen_bond_angstrom": 2.049, "share_of_its_oxygens_on_Si": 0.31, "share_of_its_oxygens_on_Hf": 0.38}}, "Si_O_Si_bridges": 44, "oxygens_on_one_Si": 8, "O_O_bonds": 0}, "structure_from_the_learned_potentials": {"cell_angstrom": [10.5, 10.5, 30.0], "elements": "O Si Si O Si Si O O O O O O O O Si Si O Si O O Si O Si O O O O O O O O O Si Si Si Si O Si O O O O O O O O O Si Si Si O O Si O Si Si Si O O Si O Si O O O O O O O O Si O O O O Hf O Hf Hf O O Hf O O Hf O O O O O O O O O Hf O O O O Hf Hf O Hf Hf Hf O O Hf O Hf O O Hf Hf Hf O Hf O Hf Hf O Hf O O O O O O O O O O O O Hf O O Hf O O Hf Hf O O O O O O Zr O O Zr O W O O O Zr O W O O O O W W O O Zr O O O", "tags": "0011110101001001111010101000011110000011100111111000010001011110000010012121122121112112222211121212122112222122222112121111111221211112222112121111111111111111111111111111", "positions_angstrom": [[3.792, 8.636, 7.732], [7.759, 6.128, 5.999], [9.727, 1.176, 9.523], [5.457, 9.484, 12.319], [10.462, 8.779, 9.018], [1.316, 8.48, 11.862], [2.529, 9.743, 5.803], [4.238, 5.15, 9.955], [0.84, 8.974, 7.606], [9.64, 7.367, 9.052], [9.82, 1.981, 8.135], [0.315, 0.647, 6.115], [0.9, 8.785, 10.338], [5.934, 2.507, 5.709], [5.158, 8.145, 8.474], [5.764, 0.562, 12.058], [6.522, 3.243, 14.43], [3.171, 1.288, 9.088], [4.51, 1.354, 12.692], [5.305, 6.587, 8.091], [1.944, 1.562, 11.021], [7.894, 6.068, 7.61], [4.327, 5.395, 11.557], [7.062, 10.428, 5.663], [6.482, 3.18, 9.702], [6.581, 5.103, 5.551], [7.075, 1.338, 7.861], [5.059, 8.904, 5.426], [7.426, 7.683, 5.59], [4.93, 8.54, 9.993], [2.938, 8.594, 11.968], [6.026, 0.747, 10.46], [7.921, 3.489, 10.431], [0.003, 4.905, 6.138], [1.467, 10.311, 6.888], [2.9, 5.617, 5.932], [6.392, 8.9, 7.731], [5.436, 4.038, 6.016], [5.158, 4.478, 12.535], [4.851, 6.896, 11.92], [8.595, 2.014, 10.291], [0.161, 3.307, 5.985], [8.515, 2.015, 5.812], [7.829, 3.651, 12.057], [0.594, 9.297, 13.076], [0.44, 1.266, 10.577], [2.601, 2.62, 9.908], [7.499, 2.661, 13.307], [6.091, 1.683, 9.129], [7.073, 1.446, 6.242], [10.377, 5.223, 7.737], [4.625, 1.343, 8.44], [3.629, 8.592, 6.096], [8.679, 4.801, 9.772], [6.535, 8.962, 6.092], [9.963, 1.967, 6.515], [4.356, 5.309, 8.356], [1.995, 1.801, 12.594], [9.2, 5.596, 5.417], [3.244, 1.701, 13.648], [2.934, 0.351, 10.429], [4.506, 8.421, 11.549], [9.489, 10.093, 9.181], [1.372, 5.433, 5.464], [4.016, 4.548, 5.345], [2.956, 5.472, 7.558], [5.168, 4.098, 7.632], [2.117, 0.875, 7.962], [8.891, 2.382, 14.222], [3.246, 7.139, 5.524], [9.157, 5.873, 8.59], [4.546, 1.632, 17.131], [4.354, 7.434, 24.655], [6.182, 7.32, 18.951], [0.856, 10.248, 24.61], [6.336, 0.025, 20.567], [4.518, 9.242, 20.826], [0.856, 3.628, 23.12], [4.356, 8.88, 23.133], [9.594, 3.971, 18.909], [6.108, 5.043, 22.638], [2.584, 4.953, 20.545], [9.03, 8.016, 16.595], [6.508, 10.482, 15.729], [4.355, 3.627, 23.122], [6.181, 1.566, 19.071], [2.529, 3.702, 18.868], [6.108, 10.293, 22.648], [0.855, 4.994, 24.595], [7.853, 10.247, 24.609], [7.858, 4.995, 24.595], [2.606, 5.042, 22.639], [8.047, 3.957, 20.985], [0.93, 1.152, 20.483], [2.54, 10.455, 20.546], [7.853, 2.19, 24.651], [9.777, 0.154, 15.695], [7.853, 7.434, 24.654], [1.77, 1.192, 17.903], [6.104, 6.29, 24.225], [9.59, 0.051, 20.496], [4.353, 2.188, 24.653], [0.856, 8.882, 23.135], [5.8, 5.694, 17.54], [7.871, 2.804, 19.387], [2.606, 2.513, 22.838], [9.606, 7.767, 22.843], [7.855, 8.881, 23.134], [9.604, 10.294, 22.653], [8.107, 7.994, 18.499], [6.104, 7.767, 22.842], [2.605, 10.294, 22.651], [9.605, 6.288, 24.225], [9.604, 1.046, 24.234], [2.605, 6.289, 24.225], [0.791, 9.144, 21.05], [9.706, 5.126, 20.559], [0.855, 2.19, 24.65], [0.696, 2.57, 18.967], [6.105, 1.042, 24.232], [1.725, 8.966, 16.128], [0.698, 7.814, 19.42], [2.424, 9.056, 19.022], [1.229, 6.647, 17.858], [0.801, 3.762, 20.898], [7.783, 6.169, 17.424], [3.938, 1.224, 20.044], [9.604, 2.515, 22.839], [4.359, 10.246, 24.607], [9.234, 6.857, 19.665], [4.356, 4.993, 24.595], [6.937, 9.824, 18.521], [3.58, 6.504, 19.918], [8.687, 7.738, 14.186], [4.322, 8.062, 19.097], [9.606, 5.042, 22.638], [6.103, 2.514, 22.839], [7.854, 3.629, 23.12], [2.606, 7.768, 22.843], [4.217, 3.771, 20.886], [4.455, 2.914, 19.016], [2.605, 1.044, 24.233], [7.833, 9.202, 20.899], [0.855, 7.434, 24.654], [9.434, 1.463, 18.994], [0.832, 6.944, 14.795], [0.63, 4.397, 13.611], [7.87, 1.285, 20.891], [2.326, 7.025, 16.338], [4.569, 9.689, 17.555], [4.14, 7.013, 17.264], [2.834, 0.135, 16.731], [7.691, 1.909, 17.004], [5.981, 0.449, 17.29], [4.685, 4.346, 16.653], [8.992, 5.163, 15.2], [0.845, 6.932, 12.177], [4.895, 4.383, 14.605], [2.938, 0.63, 14.824], [9.156, 1.804, 15.927], [6.309, 6.141, 15.389], [10.428, 2.707, 16.684], [6.189, 4.1, 18.795], [2.771, 5.211, 12.069], [8.12, 6.577, 15.523], [1.617, 5.745, 13.406], [9.763, 9.229, 18.939], [3.065, 5.838, 14.68], [10.348, 8.756, 14.86], [3.438, 3.109, 14.365], [0.962, 6.3, 20.7], [7.077, 1.171, 12.801]]}, "structure_after_r2SCAN": {"cell_angstrom": [10.5, 10.5, 30.0], "elements": "O Si Si O Si Si O O O O O O O O Si Si O Si O O Si O Si O O O O O O O O O Si Si Si Si O Si O O O O O O O O O Si Si Si O O Si O Si Si Si O O Si O Si O O O O O O O O Si O O O O Hf O Hf Hf O O Hf O O Hf O O O O O O O O O Hf O O O O Hf Hf O Hf Hf Hf O O Hf O Hf O O Hf Hf Hf O Hf O Hf Hf O Hf O O O O O O O O O O O O Hf O O Hf O O Hf Hf O O O O O O Zr O O Zr O W O O O Zr O W O O O O W W O O Zr O O O", "tags": "0011110101001001111010101000011110000011100111111000010001011110000010012121122121112112222211121212122112222122222112121111111221211112222112121111111111111111111111111111", "positions_angstrom": [[3.792, 8.636, 7.732], [7.759, 6.128, 5.999], [9.743, 1.164, 9.521], [5.517, 9.441, 12.319], [10.471, 8.763, 9.0], [1.4, 8.398, 11.753], [2.529, 9.743, 5.803], [4.332, 5.107, 9.943], [0.84, 8.974, 7.606], [9.634, 7.364, 9.059], [9.82, 1.981, 8.135], [0.315, 0.647, 6.115], [0.998, 8.74, 10.245], [5.934, 2.507, 5.709], [5.158, 8.145, 8.474], [5.872, 0.493, 11.961], [6.634, 3.105, 14.383], [3.176, 1.263, 9.087], [4.636, 1.39, 12.478], [5.305, 6.587, 8.091], [1.961, 1.497, 11.02], [7.894, 6.068, 7.61], [4.422, 5.349, 11.535], [7.062, 10.428, 5.663], [6.467, 3.131, 9.731], [6.581, 5.103, 5.551], [7.075, 1.338, 7.861], [5.059, 8.904, 5.426], [7.426, 7.683, 5.59], [4.965, 8.513, 9.995], [3.015, 8.471, 11.934], [6.124, 0.612, 10.365], [7.926, 3.472, 10.403], [0.003, 4.905, 6.138], [1.467, 10.311, 6.888], [2.9, 5.617, 5.932], [6.392, 8.9, 7.731], [5.436, 4.038, 6.016], [5.216, 4.414, 12.532], [4.969, 6.836, 11.911], [8.61, 2.005, 10.277], [0.161, 3.307, 5.985], [8.515, 2.015, 5.812], [7.851, 3.649, 12.022], [0.706, 9.264, 12.928], [0.446, 1.243, 10.59], [2.615, 2.578, 9.933], [7.596, 2.581, 13.218], [6.098, 1.648, 9.117], [7.073, 1.446, 6.242], [10.377, 5.223, 7.737], [4.625, 1.343, 8.44], [3.629, 8.592, 6.096], [8.664, 4.79, 9.749], [6.535, 8.962, 6.092], [9.963, 1.967, 6.515], [4.356, 5.309, 8.356], [2.078, 1.679, 12.598], [9.2, 5.596, 5.417], [3.414, 1.553, 13.532], [2.937, 0.291, 10.4], [4.589, 8.357, 11.548], [9.509, 10.078, 9.197], [1.372, 5.433, 5.464], [4.016, 4.548, 5.345], [2.956, 5.472, 7.558], [5.168, 4.098, 7.632], [2.117, 0.875, 7.962], [9.055, 2.321, 14.011], [3.246, 7.139, 5.524], [9.157, 5.873, 8.59], [4.992, 1.68, 16.68], [4.796, 7.486, 24.255], [6.537, 7.401, 18.642], [1.298, 10.301, 24.21], [6.805, 0.043, 20.188], [4.913, 9.404, 20.411], [1.298, 3.681, 22.72], [4.798, 8.932, 22.733], [9.976, 4.0, 18.528], [6.55, 5.096, 22.238], [2.974, 4.996, 20.14], [9.286, 8.041, 16.296], [7.009, 10.524, 15.413], [4.797, 3.68, 22.722], [6.467, 1.611, 18.798], [2.834, 3.803, 18.459], [6.55, 10.346, 22.248], [1.297, 5.046, 24.195], [8.295, 10.3, 24.209], [8.3, 5.047, 24.195], [3.048, 5.094, 22.239], [8.462, 3.996, 20.606], [1.3, 1.211, 20.059], [2.934, 10.532, 20.16], [8.295, 2.242, 24.251], [10.13, 0.18, 15.522], [8.295, 7.487, 24.254], [2.025, 1.263, 17.364], [6.546, 6.342, 23.825], [10.03, 0.109, 20.073], [4.795, 2.24, 24.253], [1.298, 8.934, 22.735], [6.148, 5.771, 17.309], [8.244, 2.834, 19.015], [3.048, 2.566, 22.438], [10.048, 7.82, 22.443], [8.297, 8.933, 22.734], [10.046, 10.346, 22.253], [8.485, 8.059, 18.227], [6.546, 7.819, 22.442], [3.047, 10.347, 22.251], [10.046, 6.341, 23.825], [10.046, 1.099, 23.834], [3.047, 6.342, 23.825], [1.231, 9.205, 20.651], [10.118, 5.146, 20.175], [1.297, 2.242, 24.25], [1.092, 2.63, 18.54], [6.547, 1.095, 23.832], [1.974, 8.878, 15.896], [1.095, 7.832, 19.09], [2.801, 9.166, 18.566], [1.591, 6.565, 17.605], [1.212, 3.81, 20.522], [8.13, 6.209, 17.171], [4.021, 1.36, 19.351], [10.046, 2.567, 22.439], [4.801, 10.298, 24.207], [9.655, 6.902, 19.322], [4.798, 5.046, 24.195], [7.394, 9.918, 18.175], [3.929, 6.606, 19.531], [8.946, 7.637, 13.947], [4.686, 8.162, 18.72], [10.048, 5.094, 22.238], [6.545, 2.567, 22.439], [8.296, 3.682, 22.72], [3.048, 7.82, 22.443], [4.614, 3.833, 20.422], [4.801, 3.039, 18.479], [3.047, 1.097, 23.833], [8.28, 9.198, 20.488], [1.297, 7.487, 24.254], [9.819, 1.482, 18.544], [1.034, 6.871, 14.64], [0.704, 4.281, 13.386], [8.319, 1.305, 20.5], [2.647, 6.932, 16.068], [5.022, 9.746, 17.233], [4.485, 7.118, 16.909], [3.141, 0.004, 16.52], [8.006, 2.0, 16.779], [6.4, 0.528, 16.936], [4.831, 4.375, 16.658], [9.232, 5.073, 14.973], [0.902, 6.849, 12.029], [4.984, 4.215, 14.555], [3.315, 0.337, 14.578], [9.482, 1.828, 15.699], [6.556, 6.017, 15.194], [10.751, 2.843, 16.277], [6.645, 4.139, 18.418], [2.851, 5.141, 11.938], [8.373, 6.505, 15.259], [1.671, 5.653, 13.248], [10.187, 9.256, 18.553], [3.201, 5.654, 14.486], [10.599, 8.753, 14.756], [3.566, 2.905, 14.375], [1.357, 6.349, 20.385], [7.189, 1.1, 12.686]]}, "run_times": ["melt and quench of 2 cells with the learned potential PET-MAD, 64 runs (172 atoms): 2,809 to 6,011 s each on 4 vCPUs (AMD EPYC, Intel Xeon).", "r²SCAN relaxation, 128 runs (172 atoms): 131 to 934 s each on 16 vCPUs (AMD EPYC, Intel Xeon).", "HSE06 single point, 4 runs (172 atoms): 763 to 1,164 s each on 16 vCPUs (Intel Xeon)."]}